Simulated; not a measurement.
{"formula": "Sn2SeCl2", "space_group": "R-3m", "property": "relaxed structure and formation energy", "method": {"name": "r²SCAN+rVV10", "program": "our DFT code", "known_error": "On layered crystals in our tests, it missed measured formation enthalpies by 0.08 eV per atom and volumes by 1.9% on average. Its competing phases and elements may have used any of our builds. Put on one zero, their energies agreed within 0.13 meV per atom in nine of ten, but about one magnetic run in fifty ended in another state."}, "notes": ["A learned potential took the relaxation's first steps, and DFT finished it. No distortion of lower symmetry was looked for, except any that an order of spins or orbitals brings, so the crystal may be unstable against one.", "The values with spin–orbit coupling rest on a further run, with no atom moved. All the others leave it out. In our tests on six compounds, our DFT code and VASP differed by 0.01 eV per atom on average in the coupling's effect on the formation energy.", "The hull is built from a list of measured and predicted phases of these elements, in the same method. Most of those were relaxed by a learned potential and then loosely by DFT, which in a few left the potential's cell as it was.", "Our list of phases has no other structure of this formula, so none was compared.", "The gap in r²SCAN+rVV10 is typically 20 to 30% too narrow, by our tests."], "structure": {"cell": {"a": 4.228, "c": 27.593}, "sites": [["Sn", "6c", 0, 0, 0.3973], ["Se", "3a", 0, 0, 0], ["Cl", "6c", 0, 0, 0.2158]], "relaxed_in": "r²SCAN+rVV10", "before_relaxation": {"source": "a calculated one from the Alexandria database", "space_group": "R-3m", "cell": {"a": 4.281, "c": 29.907}, "sites": [["Sn", "6c", 0, 0, 0.3929], ["Se", "3a", 0, 0, 0], ["Cl", "6c", 0, 0, 0.224]]}}, "values": {"formation_energy_eV_per_atom": -0.825, "energy_above_hull_meV_per_atom": 97, "cohesive_energy_eV_per_atom": 3.28, "band_gap_eV": 1.17, "gap_is_direct": true, "least_direct_gap_eV": 1.17, "density_g_per_cm3": 4.52, "volume_Å3_per_atom": 28.48, "magnetic_order": "none", "formation_energy_with_spin_orbit_eV_per_atom": -0.814, "band_gap_with_spin_orbit_eV": 1.11, "least_direct_gap_with_spin_orbit_eV": 1.11, "dimensions_of_bonding": 2, "is_polar": false, "nearest_neighbours_Å": {"Sn–Cl": 2.85, "Sn–Se": 3.01}, "neighbours": {"Sn": "3 Cl at 2.85 Å and 3 Se at 3.01 Å [SnCl₃Se₃ octahedron, angles 88 to 96°]", "Se": "6 Sn at 3.01 Å", "Cl": "3 Sn at 2.85 Å"}, "lowest_mixture_of_other_formulas": [{"formula": "SnCl2", "space_group": "Pnma", "share_of_atoms": 0.6, "formation_energy_eV_per_atom": -1.218, "structure_is_from": "the Materials Project"}, {"formula": "SnSe", "space_group": "Pnma", "share_of_atoms": 0.4, "formation_energy_eV_per_atom": -0.478, "structure_is_from": "the Materials Project"}], "energy_above_that_mixture_meV_per_atom": 97}, "notes_on_the_results": {"notes": ["Through its 3 Se and 3 Cl, Sn shares edges with 9 Sn, and corners with 3 Sn (Sn–Se–Sn 180°).", "The strongest bonds, judged by their lengths, form layers, and the shortest contact between those is Cl–Cl at 3.65 Å.", "The formation energy is relative to grey Sn, trigonal Se and Cl₂ molecules.", "No moments survive from a start with parallel spins.", "The band gap is direct, at Γ."]}, "run_times": {"relaxation_and_ground_state": ["The learned potential PET-MAD, first guess at the structure, which DFT may not use (5 atoms): 9 s on 4 vCPUs (AMD EPYC).", "Our DFT code, r²SCAN+rVV10 single point, 2 runs (5 atoms): 6 s (49 k-points) and 10 s (81 k-points, spin-polarised) on 4 vCPUs (Intel Xeon).", "Our DFT code, r²SCAN+rVV10 relaxation (5 atoms, 81 k-points, 7 steps): 12 s on 4 vCPUs (Intel Xeon).", "Our DFT code, r²SCAN+rVV10 relaxation (5 atoms, 338 k-points, 3 steps): 11 s on 16 vCPUs (Intel Xeon).", "Our DFT code, r²SCAN+rVV10 single point with band energies, 2 runs (5 atoms, 100 k-points): 9 s (bands at 3 k-points) and 12 s (bands at 59 k-points) on 4 vCPUs (Intel Xeon).", "Our DFT code, r²SCAN+rVV10+SOC single point with band energies (5 atoms, 49 k-points, bands at 9 k-points): 11 s on 4 vCPUs (Intel Xeon).", "Together these used 7.5 vCPU-minutes."]}}